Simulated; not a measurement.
{"formula": "MgTiN2", "space_group": "Pnma", "property": "band gap", "method": {"name": "HSE06, without phonons or spin–orbit coupling, but for the values that name the coupling", "program": "dft", "known_error": "In our tests on 150 semiconductors to which it gave 1 to 4 eV, HSE06 missed the measured gap by 0.3 eV on average, and was up to about 1 eV too narrow in ionic ones."}, "values": {"band_gap_eV": 1.65, "gap_type": "direct", "valence_top_at": "Γ", "conduction_bottom_at": "Γ", "least_direct_gap_eV": 1.65, "band_gap_with_spin_orbit_eV": 1.65}, "structure": {"cell": {"a": 6.073, "b": 4.258, "c": 7.077}, "sites": [["Mg", "4c", 0.0839, 0.25, 0.1198], ["Ti", "4c", 0.0772, 0.25, 0.6282], ["N", "4c", 0.4031, 0.25, 0.64], ["N", "4c", 0.4294, 0.25, 0.1117]], "relaxed_in": "r²SCAN", "starting_structure": "a calculated one from the Materials Project"}, "ground_state": {"method": "r²SCAN", "program": "dft", "energy_above_hull_meV_per_atom": 36, "band_gap_eV": 0.93, "magnetic_order": "none"}, "notes_on_the_results": {"notes": ["Spin–orbit coupling doesn't change the gap in r²SCAN on this structure, and so is taken not to change HSE06's.", "The remaining notes are on the crystal's structure and ground state.", "The crystal lies 36 meV per atom above another structure of this formula, one from the Materials Project in space group R-3m."]}, "run_times": {"this_property": ["HSE06 single point with band energies (16 atoms, 108 k-points, bands at 2 k-points): 38 s on 16 vCPUs (AMD EPYC).", "r²SCAN+SOC single point with band energies (16 atoms, 90 k-points, with a search for the band edges over many further k-points): 9 s on 16 vCPUs (AMD EPYC).", "Together these used 13 vCPU-minutes.", "Of these, the runs added for a study of the band edges with spin–orbit coupling (methods run: r²SCAN+SOC) used 2.4 vCPU-minutes.", "A calculation may also rest on runs that weren't added for it."]}}